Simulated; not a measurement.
{"film": "amorphous SiO₂ with one OH group to six Si", "guest": "Mo", "charge": "+1", "method": "Plane-wave PAW DFT in our DFT code, at Γ, in fixed periodic cells with one added atom of the guest. Many starts were proposed by a learned potential, and r²SCAN found every structure here, with a cutoff of 330 eV, coarse grids and a held total spin. Energies are single points at those structures, with a free spin and the program's search for lower electronic states, in r²SCAN, r²SCAN+rVV10 and PBEsol at 570 eV, and in HSE06 and DD-PBE0 at 510 eV. (The cutoffs are smooth, and the program's warnings quote their upper ends, 10% higher.) Another method may prefer another site, spin or path than r²SCAN's. DD-PBE0 is PBE0 with 1/ε∞ of exact exchange, here 0.47. A full shell with a wide gap was tested for a magnetic state only in r²SCAN. There is no spin–orbit coupling, and no thermal or zero-point term. A cell's highest filled and lowest empty Kohn–Sham levels are given where they lie at the guest, shifted for its images, which can put them outside the gap.", "cells": "The film is modelled by 5 periodic cells, with no surface, which were chosen from 12 for a low energy and a wide gap. Each was built from chosen groups, with no dangling bond, by Wooten, Winer and Weaire's bond switching on our own rough springs, at a chosen 2.15 g/cm³, so its chemistry is assumed, and a deposited film has more defects. The learned potential PET-MAD-S 1.6 then relaxed each, with or without a brief anneal, and kept whichever of 60 or more local disturbances lowered it, and r²SCAN+rVV10 relaxed it to zero stress. This record uses 3 of them.", "check_against_measurements": "This film and charge haven't been checked. In the method's main check, which it missed, singly charged ions' barriers in SiO₂ and As₂Se₃ were about a quarter too low. Six looser comparisons were from 56% too low to 31% too high, and four disputed or doubtful measurements were missed by factors of 2 to 9.", "known_errors": "Cells' barriers scatter by a median 21% of their mean. A missed chain leaves a barrier too high, and a missed site too low. Searched twice as hard from another seed, 11 barriers under 2.8 eV moved by a mean of 7% (37% at worst). Higher ones are usually too high: 11 moved by a mean of 12% (39% at worst), mostly downwards. The RPA, at r²SCAN's structures, differed from 113 full shells' barriers by a mean of 4%, and VASP's r²SCAN from 14 barriers by 1%. In cells four times as large, 9 barriers at charge +1 moved by a mean of 1.4%, and 3 other saddles weren't found again. Real films have rarer and deeper traps, and other defects, than a few small cells do.", "film_alone": {"atoms_in_a_cell": {"Si": 36, "O": 75, "H": 6}, "density_g_per_cm3": 2.2, "r²SCAN_permittivity_at_Γ_as_a_median_of_three_cells": {"static": 3.94, "optical": 2.13}, "gap_at_Γ_eV": {"r²SCAN": 6.36, "r²SCAN+rVV10": 6.23, "PBEsol": 5.64, "HSE06": 7.5, "DD-PBE0": 10.59}}, "definitions": "A cell's barrier is the highest top on the lowest chain of hops found that takes the guest from its lowest site to a site at least 10 Å away, and counts from the lowest site. The search, in r²SCAN, pulled the guest from the low sites in many directions, ran elastic bands between some of them, converged the saddles that mattered, and relaxed to both sides of each. The other methods were run only at the first site and r²SCAN's one or two highest tops, so they can miss their own highest. It's that atom's own barrier, with no field and no other defect. The charge is the whole cell's, and the barrier has no correction for its images. The film's strain energy is that of its atoms as they stand, with the guest taken away, over the untouched film. Its lasting change compares the last site with the first, each emptied and relaxed. Two of the film's atoms count as bonded up to 0.33 Å over their covalent radii's sum, unless both are Si, Ge, B or P and they share two or more N, O or C neighbours. A bond is listed as broken or made only if their distance also changes by over 0.5 Å, and a metal's contacts with metals, Si or Ge aren't listed.", "this_charge's_mean_energy_over_the_stablest_at_mid-gap_eV": {"r²SCAN": 0.02, "HSE06": 0.0}, "mean_barrier_eV": {"r²SCAN": 3.13, "r²SCAN+rVV10": 3.12, "PBEsol": 2.89, "HSE06": 3.05, "DD-PBE0": 3.17}, "methods_spread_percent_of_r²SCAN's": 9, "methods_agree_on_the_cells'_order": true, "rates": {"about": "log₁₀ of the rate a second of such a move, from each method's mean barrier, with an assumed prefactor of 10¹³ a second, no field, and the film and the charge unchanged. An error of 0.2 eV is 1.5 powers of ten at 400 °C.", "100 °C": {"r²SCAN": -29.3, "r²SCAN+rVV10": -29.1, "PBEsol": -26.0, "HSE06": -28.2, "DD-PBE0": -29.8, "r²SCAN's_slowest_and_fastest_cells": [-35.5, -23.3]}, "400 °C": {"r²SCAN": -10.4, "r²SCAN+rVV10": -10.4, "PBEsol": -8.6, "HSE06": -9.8, "DD-PBE0": -10.7, "r²SCAN's_slowest_and_fastest_cells": [-13.9, -7.1]}}, "by_cell": {"cell 1": {"search": "9 paths that a learned potential proposed, 482 pulls (48 of them drawing together atoms of the film that had lost a bond) and 5 bands met 277 sites and 21 converged saddles, in 19,024 force calls, of which the last 7,446 gained little or nothing.", "barrier_eV": {"r²SCAN": 3.59, "r²SCAN+rVV10": 3.57, "PBEsol": 3.31, "HSE06": 3.54, "DD-PBE0": 3.72}, "r²SCAN": {"lowest_site": {"film's_bonds_changed": {"broken": {"O–H": 2}, "made": {"H–H": 1}}, "guest's_Bader_charge_e": 1.92, "cell's_moment_μB": 3.0, "highest_filled_level": {"over_the_film's_valence_edge_eV": 1.86, "share_on_the_guest": 0.64}, "lowest_empty_level": {"over_the_film's_valence_edge_eV": 3.62, "share_on_the_guest": 0.57}, "film's_strain_energy_eV": 7.58}, "highest_top": {"distance_from_the_lowest_site_Å": 2.3, "film's_bonds_changed_since_then": {"broken": {"H–H": 1}, "made": {"O–H": 2}}, "neighbours_Å": "H 1.86, O 2.20, O 2.21, O 2.53", "guest's_Bader_charge_e": 1.06, "cell's_moment_μB": 3.0, "guest's_Hirshfeld_moment_μB": 2.66, "highest_filled_level": {"over_the_film's_valence_edge_eV": 2.63, "share_on_the_guest": 0.48}, "lowest_empty_level": {"over_the_film's_valence_edge_eV": 4.3, "share_on_the_guest": 0.65}, "film's_strain_energy_eV": 2.04}, "hops": [{"neighbours_at_the_top_Å": "H 1.81, H 1.92, O 1.95, O 2.07, O 2.16, O 2.27, O 2.30", "guest_moves_Å": 0.1, "film's_largest_move_Å": 2.8, "lesser_sites_passed": 2}, {"neighbours_at_the_top_Å": "H 1.86, O 2.20, O 2.21, O 2.53", "neighbours_there_Å": "O 2.13, O 2.21, O 2.25, Si 2.43, O 2.49", "guest_moves_Å": 2.4, "film's_largest_move_Å": 2.1, "lesser_sites_passed": 2}, {"top_is": "the highest point of a pull or a band, as no saddle converged", "neighbours_at_the_top_Å": "O 2.22, O 2.22, O 2.46", "neighbours_there_Å": "O 2.25, O 2.27, O 2.49", "guest_moves_Å": 1.5, "film's_largest_move_Å": 1.3}, {"neighbours_at_the_top_Å": "O 2.35, O 2.51, O 2.69", "neighbours_there_Å": "O 2.27, O 2.29", "guest_moves_Å": 2.5, "film's_largest_move_Å": 0.2, "lesser_sites_passed": 1}, {"neighbours_at_the_top_Å": "O 2.27, O 2.42", "neighbours_there_Å": "O 2.22, O 2.26", "guest_moves_Å": 1.6, "film's_largest_move_Å": 0.2}, {"neighbours_at_the_top_Å": "O 2.22", "neighbours_there_Å": "O 2.33, O 2.40, O 2.43, O 2.65", "guest_moves_Å": 7.4, "film's_largest_move_Å": 2.1, "lesser_sites_passed": 5}], "film's_bonds_changed_at_the_end": {"broken": {"H–H": 1}, "made": {"O–H": 2}}, "lasting_change_in_the_film_eV": -5.38}}, "cell 2": {"search": "10 paths that a learned potential proposed, 691 pulls (19 of them drawing together atoms of the film that had lost a bond) and 25 bands met 351 sites and 47 converged saddles, in 25,564 force calls, of which the last 7,823 gained little or nothing.", "barrier_eV": {"r²SCAN": 2.68, "r²SCAN+rVV10": 2.7, "PBEsol": 2.5, "HSE06": 2.5, "DD-PBE0": 2.49}, "r²SCAN": {"lowest_site": {"film's_bonds_changed": {"broken": {"O–H": 1}}, "neighbours_Å": "H 1.65, O 1.97, O 2.29, O 2.30, O 2.31", "guest's_Bader_charge_e": 1.65, "cell's_moment_μB": 3.0, "guest's_Hirshfeld_moment_μB": 2.6, "highest_filled_level": {"over_the_film's_valence_edge_eV": 1.75, "share_on_the_guest": 0.68}, "lowest_empty_level": {"over_the_film's_valence_edge_eV": 4.3}, "film's_strain_energy_eV": 6.66}, "highest_top": {"distance_from_the_lowest_site_Å": 1.6, "film's_bonds_changed_since_then": {"made": {"O–H": 1}}, "guest's_Bader_charge_e": 1.03, "cell's_moment_μB": 3.0, "guest's_Hirshfeld_moment_μB": 2.78, "highest_filled_level": {"over_the_film's_valence_edge_eV": 3.53, "share_on_the_guest": 0.51}, "lowest_empty_level": {"over_the_film's_valence_edge_eV": 4.39, "share_on_the_guest": 0.69}, "film's_strain_energy_eV": 1.29}, "hops": [{"neighbours_there_Å": "H 1.66, O 1.92, O 2.14, O 2.36", "guest_moves_Å": 1.7, "film's_largest_move_Å": 2.6, "lesser_sites_passed": 3}, {"neighbours_at_the_top_Å": "H 1.67, O 1.87, O 2.17", "guest_moves_Å": 2.1, "film's_largest_move_Å": 2.8}, {"neighbours_at_the_top_Å": "H 1.83, O 2.19, O 2.26", "neighbours_there_Å": "O 2.27, O 2.29, O 2.42", "guest_moves_Å": 0.4, "film's_largest_move_Å": 3.4}, {"top_is": "the highest point of a pull or a band, as no saddle converged", "neighbours_at_the_top_Å": "O 2.36, O 2.37, O 2.38", "neighbours_there_Å": "O 2.33, O 2.38, O 2.40", "guest_moves_Å": 3.0, "film's_largest_move_Å": 1.2, "lesser_sites_passed": 5}, {"neighbours_there_Å": "O 2.30, O 2.30, O 2.36, O 2.38, Si 2.52", "guest_moves_Å": 1.7, "film's_largest_move_Å": 0.6}, {"neighbours_at_the_top_Å": "O 2.23, O 2.27, O 2.67, O 2.72, O 2.79", "neighbours_there_Å": "O 2.26, O 2.33, O 2.47", "guest_moves_Å": 3.7, "film's_largest_move_Å": 1.0, "lesser_sites_passed": 3}], "film's_bonds_changed_at_the_end": {"made": {"O–H": 1}}, "lasting_change_in_the_film_eV": 0.04}}, "cell 3": {"search": "9 paths that a learned potential proposed, 412 pulls (39 of them drawing together atoms of the film that had lost a bond) and 9 bands met 276 sites and 38 converged saddles, in 19,208 force calls, of which the last 7,624 gained little or nothing.", "barrier_eV": {"r²SCAN": 3.1, "r²SCAN+rVV10": 3.09, "PBEsol": 2.87, "HSE06": 3.11, "DD-PBE0": 3.29}, "r²SCAN": {"lowest_site": {"film's_bonds_changed": {"broken": {"Si–O": 1, "O–H": 1}, "made": {"Si–O": 1}}, "neighbours_Å": "H 1.68, O 1.95, O 2.14, O 2.20, O 2.49", "guest's_Bader_charge_e": 1.7, "cell's_moment_μB": 3.0, "guest's_Hirshfeld_moment_μB": 2.58, "highest_filled_level": {"share_on_the_guest": 0.66}, "lowest_empty_level": {"over_the_film's_valence_edge_eV": 4.3, "share_on_the_guest": 0.7}, "film's_strain_energy_eV": 6.25}, "highest_top": {"distance_from_the_lowest_site_Å": 2.3, "film's_bonds_changed_since_then": "none", "neighbours_Å": "H 1.70, O 1.92, O 2.07, O 2.37, O 2.72, O 2.77", "guest's_Bader_charge_e": 1.63, "cell's_moment_μB": 3.0, "guest's_Hirshfeld_moment_μB": 2.57, "highest_filled_level": {"over_the_film's_valence_edge_eV": 1.68, "share_on_the_guest": 0.66}, "lowest_empty_level": {"over_the_film's_valence_edge_eV": 3.56, "share_on_the_guest": 0.62}, "film's_strain_energy_eV": 7.38}, "hops": [{"top_is": "the highest point of a pull or a band, as no saddle converged", "neighbours_at_the_top_Å": "H 1.70, O 1.92, O 2.07, O 2.37, O 2.72, O 2.77", "neighbours_there_Å": "H 1.70, O 1.95, O 2.26, O 2.27, O 2.30", "guest_moves_Å": 2.9, "film's_largest_move_Å": 2.9}, {"neighbours_at_the_top_Å": "H 1.65, O 2.06, O 2.14, O 2.55, O 2.62, O 2.78", "neighbours_there_Å": "H 1.67, O 1.93, O 2.24, O 2.29, O 2.41, O 2.59", "guest_moves_Å": 3.7, "film's_largest_move_Å": 4.9, "lesser_sites_passed": 3}, {"top_is": "the highest point of a pull or a band, as no saddle converged", "neighbours_at_the_top_Å": "H 1.65, O 1.92, O 2.19, O 2.42, O 2.60", "neighbours_there_Å": "H 1.66, O 1.96, O 2.16, O 2.30, O 2.36, O 2.63", "guest_moves_Å": 2.1, "film's_largest_move_Å": 1.6, "lesser_sites_passed": 1}, {"top_is": "a site with next to no barrier beside it", "neighbours_at_the_top_Å": "H 1.67, O 1.99, O 2.15, O 2.24, O 2.27", "guest_moves_Å": 2.1, "film's_largest_move_Å": 1.7, "lesser_sites_passed": 6}, {"neighbours_there_Å": "O 2.13, O 2.25, O 2.54, O 2.63", "guest_moves_Å": 0.2, "film's_largest_move_Å": 2.8}, {"neighbours_at_the_top_Å": "O 2.18, O 2.25", "neighbours_there_Å": "O 2.20, O 2.22, O 2.75", "guest_moves_Å": 7.4, "film's_largest_move_Å": 1.7, "lesser_sites_passed": 6}], "film's_bonds_changed_at_the_end": {"broken": {"Si–O": 1}, "made": {"Si–O": 1, "O–H": 1}}, "lasting_change_in_the_film_eV": 0.06}}}, "doubts": ["Some of these results are doubtful; see the notes after them."], "notes_on_the_results": {"doubts": ["In the single step over the highest top in cell 1, one of the film's atoms moves 1.9 Å, and the guest only 0.2 Å. That may be what frees the guest, or a lower chain may avoid it.", "At the highest top in cell 2, the state in DD-PBE0 has a moment of about 5 μB, but the structure was found with 3.", "At the highest top in cell 2, the program questions the state or energy in DD-PBE0 (changed_orbitals).", "In the single step over the highest top in cell 2, one of the film's atoms moves 2.7 Å, and the guest only 0.2 Å. That may be what frees the guest, or a lower chain may avoid it.", "The highest top in cell 3 is the highest point of a pull or a band, as no saddle converged, so it's rough."]}, "run_times": ["further relaxations at one charge, in r²SCAN at the searches' cutoff, in our DFT code, 3 runs (118 atoms): 151 to 168 s each on one H200.", "a stretch of the search for hops, in r²SCAN at the searches' cutoff, in our DFT code, 3 runs (118 atoms): 641 to 802 s each on one H200.", "searches for saddles and their ends with a learned potential, and not DFT, 6 runs (118 atoms): 162 to 740 s each on one shared H100.", "saddles from proposed paths, in r²SCAN at the searches' cutoff, in our DFT code, 3 runs (118 atoms): 16,275 to 43,593 s each on 16 vCPUs (Intel Xeon).", "a stretch of the search for hops, in r²SCAN at the searches' cutoff, in our DFT code, 4 runs (118 atoms): 2,253 to 3,469 s each on one H100.", "single points in r²SCAN, with the search for lower states, in our DFT code, 12 runs (117 to 118 atoms): 97 to 1,807 s each on 8 vCPUs (AMD EPYC, AMD EPYC 9755, Intel Xeon).", "single points in r²SCAN, then r²SCAN+rVV10, then PBEsol, with the search for lower states, in our DFT code, 7 runs (118 atoms): 149 to 473 s each on 8 vCPUs (AMD EPYC, AMD EPYC 9755, Intel Xeon).", "single points in HSE06, then DD-PBE0, with the search for lower states, in our DFT code, 7 runs (118 atoms): 33 to 56 s each on one H100.", "relaxations of the film with the guest taken out, in r²SCAN at the searches' cutoff, in our DFT code, 3 runs (117 atoms): 309 to 356 s each on 4 vCPUs (AMD EPYC, AMD EPYC 9755, Intel Xeon).", "bands that could complete a lower chain, in r²SCAN at the searches' cutoff, in our DFT code, 2 runs (118 atoms): 37 to 342 s each on one H100.", "a stretch of the search for hops, in r²SCAN at the searches' cutoff, in our DFT code, 2 runs (118 atoms): 8,120 to 8,507 s each on 16 vCPUs (AMD EPYC, Intel Xeon)."]}